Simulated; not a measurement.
{"formula": "InAl2As3", "space_group": "Cc", "property": "point defect", "of": {"defect": "O on As's site", "site": ["As", "4a", 0.1367, 0.0926, 0.3901]}, "method": {"name": "r²SCAN+rVV10 supercell at one k-point, searched from several starting structures in PBEsol, corrected for its size, and set against HSE06's band edges", "program": "VASP 6.6.1, with our DFT code for the band edges and the permittivity, and pydefect 0.10.1 for the correction", "known_error": "Twenty donors' levels were 0.15 eV from measured ones on average, but the seven deeper than 0.1 eV were 0.4 off and the worst 1.4; formation energies were 0.5 eV off for Schottky and Frenkel pairs, nearly all in halides, and a like calculation of neutral oxygen vacancies was 0.8 eV off."}, "notes": ["Charges from +1 to −3 were calculated, in a supercell of 48 atoms whose images lie 10.8 Å apart. There, at one mean-value k-point, away from Γ, VASP relaxed 20 defect structures with PBEsol, and then, with r²SCAN+rVV10, the best at each charge that the defect held. A relaxation stops, often at its first step in the second functional, once it is predicted to gain under 4 meV more in the first or 8 meV in the second, and that gain is counted. One that runs out of steps may have up to 50 meV left. The size correction (after Kumagai and Oba) uses a static permittivity of 11.4 to 11.6 by axis. Of three sites it is on the one that is lowest at a charge of +1, by 0.12 and 0.15 eV in PBEsol. Its other charges were started only there, and on another site its levels may differ.", "O₂ is taken as no richer than at 1000 K and 1 bar, and all else is at 0 K.", "The remaining notes are on the crystal's structure and ground state.", "The gap in r²SCAN+rVV10 is typically 20 to 30% too narrow, by our tests."], "caution": "Some of these results are doubtful; see the notes after them.", "structure": {"cell": {"a": 7.094, "b": 12.304, "c": 7.09, "beta": 109.35}, "sites": [["In", "4a", 0, 0.0862, 0], ["Al", "4a", 0.0007, 0.2534, 0.5007], ["Al", "4a", 0.0006, 0.4172, 1], ["As", "4a", 0.1075, 0.4178, 0.3675], ["As", "4a", 0.1329, 0.2605, 0.8693], ["As", "4a", 0.1367, 0.0926, 0.3901]], "relaxed_in": "r²SCAN+rVV10", "starting_structure": "a calculated one from the Alexandria database"}, "values": {"host_band_gap_eV": 2.04, "stable_charges": [1, -1], "transition_levels": [{"charges": "+1/-1", "above_valence_band_eV": 0.85, "below_conduction_band_eV": 1.18}], "formation_energy_with_fermi_level_at_valence_band_top_eV": {"+1": 1.82, "0": 2.8, "-1": 3.53, "-2": 5.82, "-3": 8.1}, "formation_energy_with_fermi_level_in_mid_gap_eV": 2.51, "growth_for_these_energies": {"favours_the_defect": "most", "chemical_potentials_from_elements_at_0_K_eV": {"O": -5.29, "As": -0.72}, "in_equilibrium_with": ["elemental In", "solid Al₂O₃ from the Materials Project"]}, "capture_of_a_carrier": {"charge_before": 1, "captures": "electron", "zero_phonon_line_eV": 1.06, "relaxation_energy_eV": 0.53, "mean_phonon_energy_meV": 18, "huang_rhys_factor": 29.4, "classical_barrier_to_nonradiative_capture_eV": 0.13, "emission_peak_if_radiative_eV": 0.52, "emission_width_at_300_K_eV": 0.4}}, "ground_state": {"method": "r²SCAN+rVV10", "program": "our DFT code", "energy_above_hull_meV_per_atom": 3, "magnetic_order": "none"}, "notes_on_the_results": {"notes": ["Aligned by the mean electrostatic potential, HSE06's valence-band top lies 0.20 eV below r²SCAN+rVV10's, and its conduction-band bottom 0.09 eV above r²SCAN+rVV10's, whose gap is 1.74 eV with the supercell's settings. Unless it is said below, a deep level stays put while those edges move, so its depth changes by that edge's shift.", "The level (+1/−1) takes more than one electron at once (negative U), and there the charge 0 lies 0.13 eV higher.", "At a charge of +1, it has 2 Al at 1.83 Å and 1 In at 2.51 Å, where As had 2 Al at 2.44 Å and 2 In at 2.62 Å (of which 1 In is now 3.53 Å away), and lies 0.5 Å off the site. At a charge of −1, it has 2 Al at 1.75 Å, where As had 2 Al at 2.44 Å and 2 In at 2.62 Å (of which 2 In are now 2.84 to 3.11 Å away), and lies 1.0 Å off the site.", "At a charge of −3 it or the atoms near it can rearrange, but the best such structure that was found misses being stable by 0.50 eV where it comes nearest: it has 2 Al at 1.72 to 1.75 Å, where As had 2 Al at 2.44 Å and 2 In at 2.62 Å (of which 2 In are now 2.96 to 3.12 Å away), and lies 1.3 Å off the site, and one In atom has moved 0.9 Å towards the defect's site.", "These energies put the crystal 3 meV per atom above its competing phases of other formulas, which is within the functional's error, so it is taken as level with them, which narrows the chemical potentials' range or fixes them.", "At a charge of +1 the defect can capture an electron from the conduction-band bottom, which frees 1.06 eV. The atoms then move, by 8.4 amu^½ Å in mass-weighted distance, and give 0.53 eV to phonons, so the emission peaks at 0.52 eV. Of that relaxation, 0.04 eV is the correction for the cell's size, mostly for the ions' polarisation beyond it. The motion and its forces are only those within the cell. By the forces that set off that motion, the phonons' mean energy is 18 meV, and so the Huang–Rhys factor is 29. That makes the band 0.23 eV wide at half its height in the cold, and 0.40 eV at 300 K. The two states' parabolas cross 0.13 eV up, which is the classical barrier to capture without light. Any error in HSE06's gap passes into these energies. This capture is at the level (+1/0), 0.98 eV above the valence-band top and 1.06 eV below the conduction-band bottom. That isn't among the levels above, since the state at a charge of 0 misses being stable by 0.13 eV where it comes nearest. In that state, with one unpaired electron and 54% of the atoms' spin on two In and one O, it has 2 Al at 1.81 Å and 1 In at 2.52 Å, where As had 2 Al at 2.44 Å and 2 In at 2.62 Å (of which 1 In is now 3.08 Å away), and lies 0.7 Å off the site. Stiff modes rule the phonons' mean energy, so the Huang–Rhys factor is a lower bound. In our tests in GaN, this method's emission peaks were 0.15 to 0.9 eV too low.", "These further numbers aren't settled. At a charge of 0 the search for a trapped hole found one that is bound by 0.74 eV, but only 24% of it lies on its leading atom. The distortion that traps the hole costs 0.55 eV, so that its light would peak at 0.75 eV.", "The size correction reaches 1.6 eV, so the energy at a charge of −3 is less sure. Only the nearest neighbours are listed, so longer bonds may be left out."]}, "run_times": {"this_property": ["Our DFT code, r²SCAN single point, 2 runs (12 atoms): 22 s (36 k-points) and 24 s (135 k-points) on 4 vCPUs.", "Our DFT code, r²SCAN single point with band energies, 3 runs (12 atoms): from 26 s (4×4×4 k-mesh, bands at 4 k-points) to 30 s (36 k-points, bands at 64 k-points) on 4 vCPUs (Intel Xeon), summing to 83 s.", "Our DFT code, HSE06 single point with band energies (12 atoms, 36 k-points, bands at 2 k-points): 85 s on 16 vCPUs (AMD EPYC).", "Our DFT code, r²SCAN DFPT Γ-point phonons, permittivity and Born charges with their ground state (12 atoms, 60 k-points, 6×6×6 k-mesh for the density and further k-points of its own for the field's response): 10 min on 4 vCPUs (Intel Xeon 6975P-C).", "pydefect, finite-size charge corrections, 25 runs: 2 to 3 s each on 4 vCPUs, summing to 54 s.", "Its runs, timed or not, include those on the perfect crystal, and any on an element, but not those behind its hull of competing phases."]}}